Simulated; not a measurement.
{"formula": "Co2B", "space_group": "Fddd", "property": "relaxed structure and formation energy", "method": {"name": "r²SCAN", "program": "dft", "known_error": "On magnetic metals in our tests, it missed measured formation enthalpies by 0.08 eV per atom and volumes by 2% on average. Its competing phases and elements may have used one too. Put on one zero, their energies agreed within 0.13 meV per atom in nine of ten, but about one magnetic run in fifty ended in another state."}, "notes": ["A learned potential took the relaxation's first steps, and DFT finished it. No distortion of lower symmetry was looked for, except any that an order of spins or orbitals brings, so the crystal may be unstable against one.", "The hull is built from a list of measured and predicted phases of these elements, in the same method. Most of those were relaxed by a learned potential and then loosely by DFT, which in a few left the potential's cell as it was.", "In our tests the cohesive energies of 22 transition metals missed by 0.4 eV per atom on average, and a compound carries its elements' errors in proportion.", "The states at the Fermi level are averaged over about 0.1 eV.", "A label such as Co1 counts that element's sites, in the structure's order.", "r²SCAN puts the magnetic metals Cr, Fe and Co too low in energy beside many of their compounds, so one that has been made can seem unstable, most of all where that element is among its competing phases. In our tests, the formation energies of CoSb, Co₂P, Zr₂Co, HfCo₂, FeGe, FeSi and Cr₃Si lay about 0.1 to 0.2 eV per atom above measured ones, but those of Pt's alloys with Cr or Fe (CrPt₃, FePt, FePt₃ and Fe₃Pt) lay about as far below.", "r²SCAN can give a metal moments that are too large, or that the real one lacks, and can choose the wrong order."], "values": {"formation_energy_eV_per_atom": -0.183, "energy_above_hull_meV_per_atom": 8, "cohesive_energy_eV_per_atom": 5.4, "band_gap_eV": 0.0, "states_at_fermi_level_per_eV_per_atom": 0.59, "unenhanced_sommerfeld_coefficient_mJ_per_K2_per_mol_of_atoms": 1.4, "density_g_per_cm3": 8.28, "volume_Å3_per_atom": 8.6, "magnetic_order": "ferromagnetic", "kind_of_order_is_decided_in_this_method": true, "net_moment_μB_per_formula_unit": 2.75, "dimensions_of_bonding": 3, "is_polar": false, "nearest_neighbours_Å": {"B–B": 2.07, "Co–B": 2.12}, "neighbours": {"Co1": "4 B (2 at 2.12 and 2 at 2.13 Å) and 11 Co at 2.36 to 2.67 Å", "Co2": "4 B (2 at 2.12 and 2 at 2.15 Å) and 11 Co at 2.34 to 2.67 Å", "B": "2 B at 2.07 Å and 8 Co (4 at 2.12, 2 at 2.13 and 2 at 2.15 Å)"}, "lowest_mixture_of_other_formulas": [{"formula": "CoB", "space_group": "Pnma", "share_of_atoms": 0.667, "formation_energy_eV_per_atom": -0.287, "structure_is_from": "the Materials Project"}, {"formula": "Co", "share_of_atoms": 0.333}], "energy_above_that_mixture_meV_per_atom": 8}, "measured": ["Measured on Co2B (I4/mcm): Sommerfeld coefficient 4.467 mJ/(K²·mol of atoms).", "Measured on Co2B (I4/mcm): band gap 0 eV (a metal, no gap).", "Measured on Co2B (tetragonal, I4/mcm): density 8.05 g/cm³.", "Measured on Co2B (I4/mcm): density 8100 kg/m³.", "Measured on Co2B (I4/mcm): saturation moment per atom 0.5222 μB (single crystal, easy-axis spontaneous magnetization from Arrott-Belov plots).", "Measured on Co2B (Al2Cu type, I4/mcm): saturation moment per atom 0.507 μB (bulk magnetic measurements).", "Measured on Co2B (I4/mcm): volume 8.85 Å³/atom (diffraction)."], "structure": {"origin_choice": 2, "cell": {"a": 4.073, "b": 7.212, "c": 14.053}, "sites": [["Co", "16f", 0.125, 0.2925, 0.125], ["Co", "16g", 0.125, 0.125, 0.5416], ["B", "16g", 0.125, 0.125, 0.0006]], "relaxed_in": "r²SCAN", "before_relaxation": {"source": "a calculated one from the Alexandria database", "space_group": "Fddd", "origin_choice": 2, "cell": {"a": 4.116, "b": 7.266, "c": 13.964}, "sites": [["Co", "16f", 0.125, 0.293, 0.125], ["Co", "16g", 0.125, 0.125, 0.5401], ["B", "16g", 0.125, 0.125, 0.0012]]}}, "notes_on_the_results": {"notes": ["The formation energy is relative to ferromagnetic fcc Co (lower in r²SCAN than its usual form) and α-rhombohedral B.", "Another structure of this formula, a measured one (COD 1511063) in space group I4/mcm, lies 1 meV per atom above the crystal, which counts as a tie, and has nearly the same volume."]}, "run_times": {"relaxation_and_ground_state": ["The learned potential PET-OMat, first guess at the structure, which DFT may not use (12 atoms): 9 s on 4 vCPUs (Intel Xeon).", "r²SCAN single point, 7 runs (12 atoms): from 9 s (320 k-points, light settings) to 31 s (320 k-points, spin-polarised, light settings) on 4 vCPUs, summing to 2.1 min.", "r²SCAN single point, 6 runs (spin-polarised): from 12 s (24 atoms, 160 k-points, light settings) to 27 s (12 atoms, 1,029 k-points) on 16 vCPUs (AMD EPYC), summing to 1.9 min.", "r²SCAN relaxation, 4 runs (12 atoms, spin-polarised): from 15 s (384 k-points, 7 steps) to 25 s (384 k-points, 6 steps) on 16 vCPUs (AMD EPYC), summing to 86 s.", "r²SCAN single point, 5 runs (spin-polarised, light settings): from 42 s (12 atoms, 320 k-points) to 4.1 min (24 atoms, 160 k-points) on 16 vCPUs (AMD EPYC), summing to 8.9 min.", "r²SCAN single point with band energies (12 atoms, 1,029 k-points, bands at 408 k-points, spin-polarised): 31 s on 16 vCPUs (AMD EPYC).", "Together these used 3.5 vCPU-hours."]}}